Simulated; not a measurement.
{"formula": "Ba4P2I", "space_group": "R-3m", "property": "relaxed structure and formation energy", "method": {"name": "r²SCAN+rVV10", "program": "dft", "known_error": "On layered crystals in our tests, it missed measured formation enthalpies by 0.08 eV per atom and volumes by 1.9% on average. Its competing phases and elements may have used any of our builds. Put on one zero, their energies agreed within 0.13 meV per atom in nine of ten, but about one magnetic run in fifty ended in another state."}, "notes": ["A learned potential took the relaxation's first steps, and DFT finished it. No distortion of lower symmetry was looked for, except any that an order of spins or orbitals brings, so the crystal may be unstable against one.", "A label such as Ba1 counts that element's sites, in the structure's order.", "The formation energy is relative to bcc Ba, black P (measured enthalpies usually start from red P or else from white P, which lies higher) and solid I₂."], "caution": "Some of these results are doubtful; see the notes after them.", "values": {"formation_energy_eV_per_atom": -1.419, "cohesive_energy_eV_per_atom": 3.91, "band_gap_eV": 0.0, "states_at_fermi_level_per_eV_per_atom": 0.12, "unenhanced_sommerfeld_coefficient_mJ_per_K2_per_mol_of_atoms": 0.29, "density_g_per_cm3": 3.97, "volume_Å3_per_atom": 44.09, "magnetic_order": "antiferromagnetic", "kind_of_order_is_decided_in_this_method": true, "net_moment_μB_per_formula_unit": 0.0, "dimensions_of_bonding": 2, "is_polar": false, "nearest_neighbours_Å": {"Ba–P": 3.18, "Ba–I": 3.67}, "neighbours": {"Ba1": "3 P at 3.18 Å [BaP₃, with angles of 95°]", "Ba2": "3 P at 3.18 Å and 3 I at 3.67 Å [BaP₃I₃ octahedron, angles 79 to 95°]", "P": "6 Ba at 3.18 Å", "I": "6 Ba at 3.67 Å"}, "energy_above_hull_meV_per_atom": null}, "structure": {"cell": {"a": 4.678, "c": 48.866}, "sites": [["Ba", "6c", 0, 0, 0.1197], ["Ba", "6c", 0, 0, 0.2825], ["P", "6c", 0, 0, 0.4185], ["I", "3a", 0, 0, 0]], "relaxed_in": "r²SCAN+rVV10", "before_relaxation": {"source": "a calculated one from the Alexandria database", "space_group": "R-3m", "cell": {"a": 4.722, "c": 49.791}, "sites": [["Ba", "6c", 0, 0, 0.1191], ["Ba", "6c", 0, 0, 0.2821], ["P", "6c", 0, 0, 0.4185], ["I", "3a", 0, 0, 0]]}}, "notes_on_the_results": {"notes": ["The energy above the hull has no value, since the competing phases weren't searched for spins that no one atom holds, which could lower them too. Nor were the elements, so the formation energy may be too low. The crystal's state without spin lies at least 24 meV per atom above the hull, by our list of measured and predicted phases in the same method, and perhaps much more.", "The states at the Fermi level are averaged over about 0.1 eV. Its bands overlap so little that this average may be what gives it most of them, so they and the Sommerfeld coefficient are only rough.", "Through its 3 P, Ba1 shares edges with 3 Ba, and corners with 9 Ba (Ba–P–Ba 95 to 180°). Through its 3 P and 3 I, Ba2 shares edges with 12 Ba, and corners with 6 Ba (Ba–P/I–Ba 180°).", "The strongest bonds, judged by their lengths, form layers, and the shortest contact between those is Ba–Ba at 5.33 Å.", "The spin density's absolute value adds up to 0.66 μB per formula unit, and the moments within atomic spheres, without their signs, to 0.03. Before it's relaxed, this state lies 5.0 meV per atom below the one without spin, and 5.0 on a finer k-mesh. Another pattern of the spins is too close in energy to rank, so the pattern is in doubt, and with it the bands near the Fermi level. DFT often gives a metal weak moments that the real one lacks, so this one's may not be real.", "In its magnetic order, a distortion strains the crystal by up to 1.1% and shifts atoms by up to 0.10 Å, which is averaged out in the structure that is given.", "Any gap is under 0.05 eV, as the valence and conduction bands touch or nearly do. They are at most 0.01 eV apart.", "Its bands and formation energy have no values with spin–orbit coupling, since the run with it ended with other moments than the run without, which may or may not be the coupling's doing.", "Its bands, in r²SCAN+rVV10, touch or overlap only slightly, and that functional can close a real gap.", "The calculation leaves out spin–orbit coupling, which would change its few states at the Fermi level."]}, "run_times": {"relaxation_and_ground_state": ["The learned potential PET-MAD, first guess at the structure, which DFT may not use (7 atoms): 12 s on 4 vCPUs (AMD EPYC).", "r²SCAN+rVV10 single point, 3 runs (7 atoms): from 6 s (128 k-points, light settings) to 8 s (128 k-points, spin-polarised, light settings) on 4 vCPUs (AMD EPYC), summing to 22 s.", "r²SCAN+rVV10 relaxation, 2 runs (7 atoms): 6 s (289 k-points, 4 steps) and 7 s (128 k-points, spin-polarised, 6 steps) on 16 vCPUs (AMD EPYC).", "r²SCAN+rVV10 single point, 24 runs: from 10 s (7 atoms, 128 k-points, light settings) to 7.1 min (14 atoms, 196 k-points, spin-polarised) on 4 vCPUs (Intel Xeon), summing to 33 min.", "r²SCAN+rVV10 single point, 2 runs (14 atoms, 392 k-points, spin-polarised): 93 s to 2.7 min each on 16 vCPUs (Intel Xeon).", "r²SCAN+rVV10 relaxation (14 atoms, 196 k-points, spin-polarised, 7 steps): 3.3 min on 16 vCPUs (Intel Xeon).", "r²SCAN+rVV10 single point with band energies, 3 runs (14 atoms, 196 k-points, spin-polarised): from 63 s (bands at 38 k-points) to 3.4 min (bands at 134 k-points) on 16 vCPUs (Intel Xeon), summing to 5.7 min.", "r²SCAN+rVV10 single point with density of states, 2 runs (14 atoms, 36 k-points, 288-point k-mesh for the density of states, spin-polarised): 1.8 to 2.2 min each on 16 vCPUs (Intel Xeon).", "r²SCAN+rVV10+SOC single point with density of states (14 atoms, 36 k-points, 288-point k-mesh for the density of states): 27 min on 16 vCPUs (Intel Xeon).", "r²SCAN+rVV10+SOC single point with band energies (14 atoms, 36 k-points, bands at 11 k-points): 42 min on 4 vCPUs (Intel Xeon).", "Together these used 17 vCPU-hours."]}}